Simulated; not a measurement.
{"formula": "Rb3NiO3", "space_group": "C2/m", "property": "relaxed structure and formation energy", "method": {"name": "r²SCAN+U (U = 2.4 eV on Ni)", "program": "dft", "known_error": "On oxides and halides with a U in our tests, it missed measured formation enthalpies by 0.03 eV per atom and volumes by 1% on average. Its competing phases and elements may have used any of our builds. Put on one zero, their energies agreed within 0.13 meV per atom in nine of ten, but about one magnetic run in fifty ended in another state."}, "notes": ["A learned potential took the relaxation's first steps, and DFT finished it. No distortion of lower symmetry was looked for, except any that an order of spins or orbitals brings, so the crystal may be unstable against one.", "The hull is built from a list of measured and predicted phases of these elements, in the same method. Most of those were relaxed by a learned potential and then loosely by DFT, which in a few left the potential's cell as it was.", "The energies of the metals with a U, and of O₂, F₂ and Cl₂, each have a shift that is fitted to measured formation enthalpies.", "A label such as Rb1 counts that element's sites, in the structure's order.", "The formation energy is relative to bcc Rb, Ni's fitted energy and O₂'s fitted energy.", "Its gap is called direct or indirect in the zone of the magnetic cell, which is twice as large as the crystal's primitive cell and folds its bands.", "In our tests on oxides, the gap in r²SCAN with a U missed measured ones by 0.5 eV on average, and was about as often too wide as too narrow.", "r²SCAN+U can choose the wrong magnetic order, or give one to a crystal that really has none."], "caution": "Some of these results are doubtful; see the notes after them.", "structure": {"cell": {"a": 7.482, "b": 11.328, "c": 6.682, "beta": 103.17}, "sites": [["Rb", "4g", 0, 0.1846, 0], ["Rb", "4h", 0, 0.2581, 0.5], ["Rb", "4i", 0.3742, 0, 0.1597], ["Ni", "4i", 0.1688, 0, 0.6455], ["O", "4i", 0.0905, 0, 0.3495], ["O", "8j", 0.2132, 0.3682, 0.2337]], "relaxed_in": "r²SCAN+U (U = 2.4 eV on Ni)", "before_relaxation": {"source": "a guess, made by putting other elements into another crystal's structure, and relaxing or resizing it with learned potentials", "space_group": "C2/m", "cell": {"a": 7.407, "b": 11.381, "c": 6.715, "beta": 103.16}, "sites": [["Rb", "4g", 0, 0.184, 0], ["Rb", "4h", 0, 0.2565, 0.5], ["Rb", "4i", 0.3737, 0, 0.1619], ["Ni", "4i", 0.1739, 0, 0.6459], ["O", "4i", 0.0892, 0, 0.3514], ["O", "8j", 0.2097, 0.3679, 0.2337]]}}, "values": {"formation_energy_eV_per_atom": -1.281, "energy_above_hull_meV_per_atom": 0, "band_gap_eV": 1.64, "gap_is_direct": false, "least_direct_gap_eV": 1.71, "density_g_per_cm3": 4.37, "volume_Å3_per_atom": 19.69, "magnetic_order": "antiferromagnetic", "kind_of_order_is_decided_in_this_method": true, "net_moment_μB_per_formula_unit": 0.0, "dimensions_of_bonding": 3, "is_polar": false, "nearest_neighbours_Å": {"Ni–O": 1.83, "Rb–O": 2.71}, "neighbours": {"Rb1": "6 O (2 at 2.86, 2 at 2.99 and 2 at 3.09 Å)", "Rb2": "6 O (2 at 2.84, 2 at 2.93 and 2 at 3.21 Å)", "Rb3": "5 O (1 at 2.71, 2 at 2.89 and 2 at 2.96 Å)", "Ni": "4 O (2 at 1.83, 1 at 1.93 and 1 at 1.95 Å) [NiO₄, with angles of 87, 110, 112 and 117°]", "O1": "2 Ni at 1.93 and 1.95 Å (93° apart) and 5 Rb (1 at 2.71, 2 at 3.09 and 2 at 3.21 Å)", "O2": "1 Ni at 1.83 Å and 6 Rb at 2.84 to 2.99 Å"}, "shortest_distances_of_other_pairs_Å": {"Ni–Ni": 2.81, "Rb–Rb": 3.15, "Rb–Ni": 3.24}, "lowest_mixture_of_other_formulas": [{"formula": "Rb5NiO4", "space_group": "P2_1/c", "share_of_atoms": 0.476, "formation_energy_eV_per_atom": -1.239, "structure_is_by_analogy": true}, {"formula": "Rb3Ni2O4", "space_group": "P2_1/m", "share_of_atoms": 0.429, "formation_energy_eV_per_atom": -1.283, "structure_is_by_analogy": true}, {"formula": "Rb2O2", "space_group": "Immm", "share_of_atoms": 0.095, "formation_energy_eV_per_atom": -1.199, "structure_is_from": "the Materials Project"}], "energy_above_that_mixture_meV_per_atom": -27}, "notes_on_the_results": {"notes": ["Through its 4 O, Ni shares an edge with 1 Ni. That count leaves out Rb.", "Another structure of this formula, one built by analogy with a form of Na₃NiO₃, in space group P-1, lies 9 meV per atom above the crystal.", "The relaxed crystal is itself among the listed phases, one built by analogy with a form of Rb₃FeO₃.", "Occupations of the d shells' natural orbitals, out of 1 for each spin, with U = 2.4 eV on Ni: Ni, majority 1.00 × 3, 0.99 × 2 and minority 1.00, 0.99, 0.45, 0.36, 0.31.", "The electrons with a U may settle in several states, and this is the lowest that a search found in this cell."]}, "run_times": {"relaxation_and_ground_state": ["The learned potential PET-OMat, first guess at the structure, which DFT may not use (14 atoms): 13 s on 4 vCPUs (AMD EPYC).", "r²SCAN+U single point, 11 runs: from 19 s (14 atoms, 36 k-points, light settings) to 52 s (14 atoms, 36 k-points, spin-polarised, light settings) on 4 vCPUs (Intel Xeon), summing to 6.7 min.", "r²SCAN+U single point, 14 runs (spin-polarised): from 6 s (28 atoms, 20 k-points, light settings) to 61 s (28 atoms, 80 k-points) on 16 vCPUs, summing to 4.7 min.", "r²SCAN+U search for the lowest filling of the orbitals, 2 runs (spin-polarised, light settings): 25 s (14 atoms, 12 k-points) and 37 s (28 atoms, 9 k-points) on 4 vCPUs (Intel Xeon).", "r²SCAN+U relaxation, 2 runs (spin-polarised, 5 steps): 12 s (28 atoms, 20 k-points) and 18 s (14 atoms, 36 k-points) on 16 vCPUs.", "r²SCAN+U single point with band energies, 2 runs (28 atoms, 80 k-points, spin-polarised): 30 s (bands at 55 k-points) and 65 s (bands at 31 k-points) on 16 vCPUs.", "Together these used 2.3 vCPU-hours."]}}